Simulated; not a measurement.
{"formula": "ScIrF6", "space_group": "R-3", "property": "refractive index and optical absorption", "method": {"name": "r²SCAN with spin–orbit coupling, by independent particles, with the shift that would give HSE06's gap without the coupling, and without excitons, local fields or phonons", "program": "dft", "known_error": "In our tests it missed 15 measured gaps of compounds of Tl, Pb or Bi by 0.4 eV on average, mostly too low, and eight refractive indices were 4% too high."}, "notes": ["Each transition is smeared by 0.1 eV, which limits how well an onset is placed.", "If this gap lies between the filled and the empty d levels of Ir, excitations within that shell can absorb light far below it.", "The onsets share the error of HSE06's gap. We have no test on such crystals, and in our tests on nine compounds of Pd, Pt or Ir without moments, none an oxide, fluoride or chloride, HSE06 missed the measured gap by 0.3 eV on average, either way.", "The remaining notes are on the crystal's structure and ground state.", "In our tests on compounds of Rh, Ir, Pd, Pt or Au with oxygen or a halogen, the gap in r²SCAN was typically 30 to 50% narrower than HSE06's, which may itself be too wide.", "With spin–orbit coupling a gap in r²SCAN is usually too narrow, so it needn't be nearer the real one than the gap without."], "values": {"refractive_index_at_long_wavelengths": 1.63, "electronic_permittivity": 2.64, "refractive_index_at_589_nm": 1.65, "refractive_index_at_589_nm_by_polarisation": {"across c": 1.64, "along c": 1.66}, "birefringence_at_long_wavelengths": 0.022, "birefringence_at_589_nm": 0.025, "abbe_number": 45, "onset_of_direct_absorption_at_1_per_μm_eV": 4.1, "onset_above_band_gap_eV": 0.22, "onset_of_direct_absorption_at_10_per_μm_eV": 5.29, "direct_absorption_at_589_nm_per_μm": 0, "efficiency_of_an_ideal_solar_cell_0.5_μm_thick_by_direct_absorption_percent": 0.0}, "structure": {"cell": {"a": 5.144, "c": 14.101}, "sites": [["Sc", "3a", 0, 0, 0], ["Ir", "3b", 0, 0, 0.5], ["F", "18f", 0.0029, 0.3694, 0.2502]], "relaxed_in": "r²SCAN", "starting_structure": "a calculated one from the Alexandria database"}, "ground_state": {"method": "r²SCAN", "program": "dft", "energy_above_hull_meV_per_atom": 20, "magnetic_order": "none"}, "notes_on_the_results": {"notes": ["Every transition is moved up by 1.65 eV, which without the coupling would make the least direct gap 4.30 eV, as in HSE06. The coupling narrows r²SCAN's least direct gap by 0.29 eV, to 2.36 eV, which the shift makes 4.01 eV. It narrows r²SCAN's band gap by 0.37 eV, and the same change turns the 4.24 eV in HSE06 into 3.88 eV.", "Some polarisation reaches 1 per μm at 4.05 eV, and at 4.16 eV all of them do, a spread of 0.12 eV. By axis, it is first reached at 4.16 eV across c and 4.05 eV along c.", "Up to 11 eV, the mean ε₂, smoothed, has peaks of 1.2 at 5.4 eV, 1.5 at 6.2 eV, 1.9 at 9.2 eV and 5.5 at 10.2 eV.", "Without the coupling, by the same functional and shift, absorption would reach 1 per μm at 4.34 eV, which is 0.10 eV above its band gap of 4.24 eV; the spread between polarisations would be 0.08 eV; the index at 589 nm would be 1.65; the Abbe number would be 45.1; a film's efficiency would be 0.0%."]}, "run_times": {"this_property": ["r²SCAN single point (8 atoms, 98 k-points): 6 s on 4 vCPUs (AMD EPYC).", "HSE06 single point with band energies (8 atoms, 98 k-points, bands at 3 k-points): 13 s on 16 vCPUs (AMD EPYC).", "r²SCAN+SOC single point with band energies (8 atoms, 98 k-points, with a search for the band edges over many further k-points): 6 s on 16 vCPUs (AMD EPYC).", "r²SCAN+SOC single point with independent-particle optics (8 atoms, 196 k-points, 12,544-point k-mesh for the optics, 70 empty bands): 12 min on 32 vCPUs (AMD EPYC).", "r²SCAN single point with independent-particle optics (8 atoms, 196 k-points, 12,544-point k-mesh for the optics, 35 empty bands): 2.1 min on 16 vCPUs (AMD EPYC).", "r²SCAN single point with independent-particle optics (8 atoms, 196 k-points, 35 empty bands): 66 s on 4 vCPUs (AMD EPYC).", "Together these used 7.1 vCPU-hours."]}}